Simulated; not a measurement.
{"material": "amorphous SiO₂/largely crystalline HfO₂ with an oxide layer of 75% Ta and 25% Li", "family": "dipole layers between amorphous silica and largely crystalline hafnia", "design": {"dopant": "Li", "codopant": "Ta", "share": 75}, "added_cations_1e14_per_cm2": {"Li": 1.81, "Ta": 5.44}, "method": "Learned potentials made this structure. NEP89 quenched the two films, and PET-MAD relaxed them, and then, with every mass set to 25 u, melted the middle of the stack at 5000 K, held it at 3200 K for 4.5 ps, cooled it to 1400 K in 9 ps and then to 100 K, and relaxed it. r²SCAN at 500 eV (PAW, Γ point, dipole correction) then relaxed it for up to 12 steps, towards 0.12 eV/Å. Atoms tagged 0 stayed where the potentials put them, and those tagged 2 moved as one body. The undoped stacks' and crystalline oxides' values were calculated beforehand in the DFT code, with the same PAW files. A threshold shift is the vacuum step of a blank, which is the same stack with a layer of HfO₂, less this stack's.", "check_against_measurements": "This method missed its check: for six elements, differences between mean shifts were 0.32 V off, where 0.25 was allowed and predicting no change gives 0.44. That supports a large change's direction, and not its size. The other quantities are unchecked. No measured shift was compared for Li.", "limits": "There is no silicon channel, gate metal or fixed charge, and the layer was put at the interface by hand. The potentials have no explicit long-range electrostatics. PET-MAD's energies favour large dipoles more than r²SCAN's do, so it probably exaggerates differences between layers. The slab's free faces can set its gap. The melt's height is fixed by an assumed volume for each oxide, which the added thickness mostly repeats.", "note": "This is one small glass. Its step scatters from glass to glass by 0.6 to 1.2 V, depending on the layer, so only the mean of many is a prediction. A state's shares are as the DFT code divides it among the atoms, and another division would give other shares.", "zero_of_the_shifts": "The blank only adds HfO₂ to HfO₂, which should shift nothing, yet its vacuum step lies 0.26 ± 0.05 V from that of the stack with no layer, for an unknown cause. So the zero of these shifts is unsure by about that much, and those from the blank were mostly more negative than the measured ones.", "threshold_shift_of_all_cells_V": {"mean": -0.517, "standard_error": 0.08, "cells": 126, "mean_from_the_stack_with_no_layer": -0.257}, "r2SCAN": {"vacuum_step_hafnia_less_silica_eV": -1.899, "slab_gap_eV": 3.184, "highest_filled_state_shares": {"Si": 0.05, "O": 0.92, "Hf": 0.0, "Ta": 0.0, "Li": 0.02}, "lowest_empty_state_shares": {"Si": 0.0, "O": 0.36, "Hf": 0.09, "Ta": 0.54, "Li": 0.0}, "threshold_shift_V": 1.047, "largest_force_left_eV_per_angstrom": 0.11, "dopants": {"Li": {"effective_coordination_number": 2.66, "oxygen_bond_angstrom": 1.897, "share_of_its_oxygens_on_Si": 0.4, "share_of_its_oxygens_on_Hf": 0.2}, "Ta": {"effective_coordination_number": 4.99, "oxygen_bond_angstrom": 1.94, "share_of_its_oxygens_on_Si": 0.15, "share_of_its_oxygens_on_Hf": 0.74}}, "Si_O_Si_bridges": 45, "oxygens_on_one_Si": 6, "O_O_bonds": 0}, "structure_from_the_learned_potentials": {"cell_angstrom": [10.5, 10.5, 29.0], "elements": "Si O Si O O O O O O Si O O O O Si Si O Si O Si O O O O Si O Si Si O O Si O O Si Si Si O O O Si O Si O O O Si Si Si Si O O O O O O O O O O O Si Si O O Si O O Si O O O O O O O Hf Hf O O Hf O O O Hf O O Hf O Hf O O Hf O Hf O O Hf Hf O O Hf O O Hf O O O O Hf Hf Hf O O O O O Hf O Hf O O O O O O O O Hf Hf O O O Hf Hf Hf O O O O O O Hf Hf O O O O O Ta O Ta O O Ta O O Ta Ta O O Ta O O Li O Li O O", "tags": "000101000011010100011110011110011111011001010010000110010001110111100011112121111121212121212111112212112121222211122122222112111221221212221222111111111111111111111111", "positions_angstrom": [[9.522, 5.212, 6.336], [1.116, 10.161, 7.546], [8.882, 2.516, 6.329], [9.466, 1.615, 17.917], [2.77, 6.05, 5.503], [8.358, 2.564, 12.53], [8.828, 3.955, 5.552], [6.67, 3.954, 8.902], [2.35, 8.626, 5.621], [1.227, 9.735, 5.957], [10.335, 5.68, 11.762], [7.683, 5.123, 11.989], [7.623, 1.512, 6.062], [4.59, 8.243, 10.045], [9.323, 7.994, 6.276], [3.347, 4.518, 9.116], [2.025, 3.406, 5.241], [4.542, 7.228, 8.786], [2.175, 1.933, 7.292], [2.991, 0.337, 11.129], [8.657, 0.934, 10.595], [0.166, 1.211, 9.083], [1.397, 3.769, 13.058], [5.944, 7.46, 7.968], [6.15, 8.318, 6.588], [4.567, 10.495, 11.322], [8.811, 6.288, 11.656], [9.926, 7.759, 9.384], [2.735, 0.453, 9.53], [8.635, 5.38, 7.703], [1.447, 2.0, 5.834], [6.735, 8.995, 11.566], [6.399, 2.72, 10.906], [7.697, 8.902, 12.895], [7.749, 3.566, 11.41], [1.498, 2.233, 12.876], [1.71, 0.561, 5.114], [4.19, 3.148, 9.434], [4.529, 8.221, 12.709], [3.375, 7.465, 6.072], [9.518, 6.581, 5.493], [9.065, 1.134, 12.166], [7.717, 8.217, 6.168], [4.368, 5.751, 9.39], [3.365, 7.484, 7.697], [2.111, 4.739, 6.217], [1.227, 5.932, 10.937], [8.258, 4.146, 8.679], [6.875, 0.624, 7.228], [3.033, 4.495, 7.513], [9.944, 7.774, 7.782], [8.568, 10.29, 12.965], [10.306, 2.79, 15.323], [5.924, 9.937, 6.68], [8.842, 2.826, 7.927], [9.8, 9.313, 9.792], [4.935, 7.755, 5.616], [0.576, 4.932, 6.716], [10.242, 9.147, 5.587], [0.831, 7.09, 9.847], [9.302, 0.268, 9.265], [5.764, 2.722, 9.372], [5.98, 1.523, 8.22], [8.733, 6.911, 10.131], [5.143, 8.973, 11.379], [8.811, 3.91, 10.18], [8.594, 7.549, 12.677], [1.67, 0.915, 8.444], [10.326, 1.927, 5.957], [8.086, 10.448, 8.073], [2.036, 4.769, 10.088], [2.242, 6.682, 11.99], [6.65, 1.29, 18.241], [1.53, 6.403, 20.209], [1.442, 4.718, 23.882], [10.075, 7.9, 19.803], [8.447, 6.163, 22.352], [8.37, 9.02, 20.101], [6.727, 9.255, 18.223], [8.496, 5.269, 18.508], [8.552, 3.826, 20.096], [1.164, 1.035, 19.784], [6.69, 2.327, 21.876], [10.214, 2.605, 19.695], [1.435, 2.274, 23.819], [4.765, 6.529, 19.914], [3.191, 3.57, 23.458], [4.972, 9.003, 20.041], [6.692, 3.577, 23.462], [1.538, 3.599, 19.846], [4.945, 9.968, 23.878], [3.532, 2.871, 19.632], [10.189, 7.57, 21.861], [3.16, 7.962, 19.79], [8.444, 1.212, 20.25], [4.816, 10.224, 16.414], [8.296, 10.495, 18.652], [5.038, 10.472, 18.56], [6.695, 10.297, 22.065], [8.448, 9.975, 23.876], [6.83, 2.708, 19.818], [3.195, 5.041, 22.066], [7.47, 2.294, 15.732], [6.667, 7.831, 19.768], [10.192, 10.296, 22.055], [10.246, 3.976, 18.158], [3.19, 2.32, 21.871], [10.164, 6.562, 18.347], [4.945, 0.911, 22.356], [10.195, 8.824, 23.444], [1.443, 0.908, 22.344], [10.184, 2.324, 21.865], [4.929, 1.236, 20.231], [8.417, 6.514, 20.243], [4.509, 2.169, 15.205], [8.443, 2.282, 23.828], [4.945, 6.159, 22.355], [3.462, 7.236, 14.781], [3.196, 8.822, 23.449], [6.705, 7.575, 21.87], [3.198, 7.568, 21.866], [3.197, 10.293, 22.058], [4.939, 4.72, 23.886], [5.25, 4.614, 16.621], [1.802, 0.892, 16.846], [1.444, 7.527, 23.814], [5.204, 3.834, 19.924], [1.412, 5.242, 18.513], [5.056, 8.611, 15.167], [8.455, 7.531, 23.827], [6.694, 5.048, 22.073], [8.698, 4.938, 16.441], [8.443, 0.915, 22.35], [1.444, 6.154, 22.348], [5.789, 2.702, 16.71], [4.938, 2.277, 23.832], [6.715, 6.309, 18.369], [4.95, 7.528, 23.825], [8.444, 4.725, 23.883], [10.194, 5.042, 22.062], [2.923, 6.921, 17.945], [6.7, 8.825, 23.454], [10.19, 3.571, 23.454], [1.446, 9.968, 23.869], [2.206, 9.568, 11.859], [1.295, 5.59, 16.336], [2.022, 1.452, 14.266], [6.799, 8.793, 14.244], [1.307, 10.25, 18.323], [3.392, 9.746, 14.46], [2.575, 8.158, 13.081], [5.091, 7.38, 16.725], [7.238, 3.64, 18.022], [8.999, 3.101, 16.512], [1.329, 8.921, 19.917], [0.119, 1.322, 12.587], [4.812, 5.899, 17.884], [3.281, 0.853, 15.564], [1.098, 7.88, 14.286], [10.009, 9.497, 18.263], [1.904, 7.285, 15.943], [3.139, 9.713, 18.548], [4.12, 1.874, 17.881], [0.313, 1.078, 14.976], [2.573, 1.739, 11.751], [0.76, 4.317, 14.67], [1.404, 8.779, 16.861], [3.325, 4.527, 18.352]]}, "structure_after_r2SCAN": {"cell_angstrom": [10.5, 10.5, 29.0], "elements": "Si O Si O O O O O O Si O O O O Si Si O Si O Si O O O O Si O Si Si O O Si O O Si Si Si O O O Si O Si O O O Si Si Si Si O O O O O O O O O O O Si Si O O Si O O Si O O O O O O O Hf Hf O O Hf O O O Hf O O Hf O Hf O O Hf O Hf O O Hf Hf O O Hf O O Hf O O O O Hf Hf Hf O O O O O Hf O Hf O O O O O O O O Hf Hf O O O Hf Hf Hf O O O O O O Hf Hf O O O O O Ta O Ta O O Ta O O Ta Ta O O Ta O O Li O Li O O", "tags": "000101000011010100011110011110011111011001010010000110010001110111100011112121111121212121212111112212112121222211122122222112111221221212221222111111111111111111111111", "positions_angstrom": [[9.522, 5.212, 6.336], [1.116, 10.161, 7.546], [8.882, 2.516, 6.329], [9.347, 1.484, 17.572], [2.77, 6.05, 5.503], [8.38, 2.548, 12.5], [8.828, 3.955, 5.552], [6.67, 3.954, 8.902], [2.35, 8.626, 5.621], [1.227, 9.735, 5.957], [10.325, 5.683, 11.762], [7.68, 5.113, 11.988], [7.623, 1.512, 6.062], [4.592, 8.251, 10.035], [9.323, 7.994, 6.276], [3.345, 4.507, 9.107], [2.025, 3.406, 5.241], [4.542, 7.228, 8.786], [2.175, 1.933, 7.292], [3.034, 0.334, 11.037], [8.604, 0.913, 10.552], [0.179, 1.192, 9.112], [1.345, 3.776, 12.814], [5.944, 7.46, 7.968], [6.15, 8.318, 6.588], [4.605, 10.512, 11.289], [8.802, 6.282, 11.646], [9.912, 7.739, 9.38], [2.808, 0.439, 9.442], [8.635, 5.38, 7.703], [1.447, 2.0, 5.834], [6.753, 8.987, 11.531], [6.4, 2.719, 10.904], [7.704, 8.896, 12.866], [7.751, 3.561, 11.402], [1.472, 2.234, 12.707], [1.71, 0.561, 5.114], [4.198, 3.147, 9.427], [4.528, 8.242, 12.682], [3.375, 7.465, 6.072], [9.518, 6.581, 5.493], [9.058, 1.116, 12.104], [7.717, 8.217, 6.168], [4.345, 5.755, 9.398], [3.365, 7.484, 7.697], [2.111, 4.739, 6.217], [1.207, 5.858, 10.894], [8.258, 4.146, 8.679], [6.875, 0.624, 7.228], [3.033, 4.495, 7.513], [9.944, 7.774, 7.782], [8.583, 10.28, 12.936], [10.216, 2.702, 14.984], [5.924, 9.937, 6.68], [8.842, 2.826, 7.927], [9.8, 9.293, 9.8], [4.935, 7.755, 5.616], [0.576, 4.932, 6.716], [10.242, 9.147, 5.587], [0.8, 7.024, 9.813], [9.304, 0.244, 9.254], [5.767, 2.72, 9.37], [5.98, 1.523, 8.22], [8.71, 6.902, 10.125], [5.164, 8.985, 11.351], [8.815, 3.908, 10.177], [8.596, 7.542, 12.669], [1.67, 0.915, 8.444], [10.326, 1.927, 5.957], [8.086, 10.448, 8.073], [1.997, 4.703, 10.028], [2.291, 6.625, 11.854], [6.48, 1.191, 17.912], [1.38, 6.285, 19.844], [1.283, 4.622, 23.512], [9.915, 7.796, 19.442], [8.288, 6.067, 21.982], [8.203, 8.924, 19.763], [6.585, 9.138, 17.884], [8.369, 5.166, 18.13], [8.418, 3.739, 19.753], [1.022, 0.923, 19.481], [6.531, 2.231, 21.506], [10.064, 2.49, 19.344], [1.276, 2.179, 23.45], [4.597, 6.4, 19.582], [3.032, 3.474, 23.089], [4.823, 8.874, 19.702], [6.533, 3.481, 23.093], [1.394, 3.477, 19.484], [4.786, 9.873, 23.509], [3.364, 2.748, 19.225], [10.03, 7.474, 21.491], [3.001, 7.846, 19.427], [8.289, 1.116, 19.887], [4.77, 10.143, 16.144], [8.141, 10.384, 18.301], [4.893, 10.338, 18.238], [6.536, 10.201, 21.696], [8.289, 9.879, 23.507], [6.708, 2.625, 19.454], [3.036, 4.945, 21.697], [7.391, 2.151, 15.379], [6.522, 7.71, 19.405], [10.033, 10.2, 21.685], [10.1, 3.854, 17.808], [3.031, 2.224, 21.501], [10.026, 6.453, 17.983], [4.786, 0.816, 21.987], [10.036, 8.728, 23.075], [1.284, 0.813, 21.974], [10.025, 2.228, 21.495], [4.744, 1.16, 19.853], [8.282, 6.419, 19.876], [4.494, 2.029, 14.847], [8.284, 2.186, 23.458], [4.786, 6.064, 21.986], [3.324, 7.153, 14.591], [3.038, 8.726, 23.079], [6.546, 7.479, 21.5], [3.04, 7.473, 21.496], [3.038, 10.197, 21.688], [4.78, 4.625, 23.517], [5.154, 4.474, 16.304], [1.595, 0.791, 16.561], [1.286, 7.431, 23.444], [5.063, 3.738, 19.392], [1.254, 5.119, 18.151], [4.967, 8.518, 14.94], [8.296, 7.435, 23.457], [6.535, 4.952, 21.703], [8.588, 4.838, 16.061], [8.284, 0.82, 21.98], [1.285, 6.059, 21.978], [5.722, 2.567, 16.344], [4.779, 2.182, 23.463], [6.568, 6.134, 18.071], [4.791, 7.432, 23.455], [8.285, 4.63, 23.514], [10.035, 4.946, 21.693], [2.772, 6.782, 17.591], [6.541, 8.729, 23.085], [10.032, 3.475, 23.085], [1.287, 9.873, 23.5], [2.22, 9.559, 11.701], [1.134, 5.446, 15.994], [1.99, 1.5, 14.113], [6.788, 8.78, 14.198], [1.137, 10.132, 18.004], [3.209, 9.668, 14.345], [2.508, 8.135, 12.918], [4.986, 7.264, 16.483], [7.193, 3.493, 17.65], [8.899, 3.003, 16.159], [1.179, 8.802, 19.593], [0.134, 1.274, 12.416], [4.669, 5.732, 17.569], [3.213, 0.819, 15.385], [0.979, 7.829, 14.015], [9.839, 9.377, 17.951], [1.733, 7.164, 15.677], [2.99, 9.608, 18.217], [3.922, 1.723, 17.431], [0.336, 0.987, 14.841], [2.591, 1.736, 11.631], [0.549, 4.312, 14.354], [1.228, 8.642, 16.621], [3.141, 4.379, 17.949]]}, "run_times": ["melt and quench of 2 cells with the learned potential PET-MAD, 64 runs (168 atoms): 2,199 to 11,601 s each on 4 vCPUs (AMD EPYC, Intel Xeon).", "r²SCAN relaxation, 127 runs (168 atoms): 124 to 690 s each on 16 vCPUs (AMD EPYC, Intel Xeon).", "HSE06 single point, 4 runs (168 atoms): 436 to 1,161 s each on 16 vCPUs (AMD EPYC, Intel Xeon)."]}